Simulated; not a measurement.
{"formula": "Ag2In2Te3S", "space_group": "C2", "property": "point defect", "of": {"defect": "F on Te's site", "site": ["Te", "2a", 0, 0.735, 0]}, "method": {"name": "HSE06 supercell at one k-point, with the atoms held where r²SCAN+rVV10 left them after a search in PBEsol, and corrected for its size", "program": "VASP 6.6.1, with our DFT code for the band gap and the permittivities, and pydefect 0.10.1 for the correction", "known_error": "Twenty donors' levels were 0.13 eV from measured ones on average, but the eight deeper than 0.1 eV were 0.3 off and the worst 1.2."}, "notes": ["Only the nearest neighbours are listed, so longer bonds may be left out.", "A shallow level's depth isn't the hybrid's own, since the model takes its mass and permittivity from the study in r²SCAN.", "The remaining notes are on the crystal's structure and ground state.", "r²SCAN+rVV10 puts Cu's and Ag's filled d levels too high, so such a compound's gap is typically 0.6 to 1.1 eV too narrow, and can close.", "With spin–orbit coupling a gap in r²SCAN+rVV10 is usually too narrow, so it needn't be nearer the real one than the gap without."], "caution": "Some of these results are doubtful; see the notes after them.", "structure": {"cell": {"a": 13.753, "b": 6.366, "c": 6.272, "beta": 116.12}, "sites": [["Ag", "4c", 0.1113, 0, 0.8247], ["In", "4c", 0.1216, 0.4691, 0.3816], ["Te", "2a", 0, 0.735, 0], ["Te", "4c", 0.248, 0.2225, 0.2353], ["S", "2b", 0, 0.2532, 0.5]], "relaxed_in": "r²SCAN+rVV10", "starting_structure": "a calculated one, made by putting other elements into a structure from the Materials Project or the Crystallography Open Database and relaxing it with the learned potential PET-OMat"}, "values": {"host_band_gap_eV": 1.06, "stable_charges": [1, 0], "transition_levels": [{"charges": "+1/0", "above_valence_band_eV": 1.05, "below_conduction_band_eV": 0.01, "kind": "shallow donor"}]}, "ground_state": {"method": "r²SCAN+rVV10", "program": "our DFT code", "energy_above_hull_meV_per_atom": 22, "magnetic_order": "none"}, "notes_on_the_results": {"notes": ["Charges from +1 to −1 were calculated, in a supercell of 48 atoms whose images lie 11.8 Å apart. There, at one mean-value k-point, away from Γ, VASP relaxed ten defect structures with PBEsol, and then, with r²SCAN+rVV10, the best at each charge that the defect held. A relaxation stops, often at its first step in the second functional, once it is predicted to gain under 4 meV more in the first or 8 meV in the second, and that gain is counted. One that runs out of steps may have up to 50 meV left. The size correction (after Kumagai and Oba) uses a static permittivity of 11.6 to 12.4 by axis. Of two sites it is on the one that is lowest at a charge of +1, by 0.15 eV in PBEsol. Its other charges were started only there, and on another site its levels may differ.", "VASP then ran HSE06 on two of the defect's structures and on the perfect cell, with the atoms held. Those are the states that were stable in r²SCAN or might become so, and the hybrid hasn't tested any other charge. The valence-band top is the perfect cell's highest level, moved by r²SCAN's step from its k-point to the true top, and the gap of 1.1 eV is HSE06's by our DFT code. These values leave out spin–orbit coupling, which narrows the ground state's gap by 0.11 eV.", "As the Fermi level rises through the gap, the defect's charge goes from +1 to 0. (+1/0) is shallow: no deeper state of its electron was found, and a hydrogen-like model with a calculated band mass of 0.1 free-electron masses binds it by roughly 0.01 eV. No negative state was found to be stable in the gap (though the crossing (+1/−1) lies only 0.07 eV inside the conduction band).", "Counting from the valence-band top, the study from r²SCAN+rVV10's energies, in the same gap, has (+1/−1) at 0.98 eV.", "At a charge of +1, it has 2 In at 2.18 Å, where Te had 2 In at 2.80 Å and 2 Ag at 2.81 Å (of which 2 Ag are now 4.25 Å away), and lies 1.3 Å off the site."]}, "run_times": {"this_property": ["Our DFT code, r²SCAN single point, 2 runs (8 atoms): 9 s (36 k-points) and 50 s (147 k-points) on 4 vCPUs.", "Our DFT code, r²SCAN single point with band energies, 3 runs (8 atoms): from 18 s (96 k-points, bands at 5 k-points) to 88 s (96 k-points, bands at 141 k-points) on 4 vCPUs, summing to 2.1 min.", "Our DFT code, HSE06 single point with band energies (8 atoms, 60 k-points, bands at 1 k-point): 2.1 min on 16 vCPUs (AMD EPYC).", "Our DFT code, HSE06 single point (8 atoms, 60 k-points): 2.0 min on 16 vCPUs (AMD EPYC).", "Our DFT code, r²SCAN DFPT Γ-point phonons, permittivity and Born charges with their ground state (8 atoms, 147 k-points, further k-points of its own for the field's response): 9.1 min on 4 vCPUs (Intel Xeon 6975P-C).", "pydefect, finite-size charge corrections, 12 runs: 2 to 3 s each on 4 vCPUs (AMD EPYC), summing to 28 s.", "Its runs, timed or not, include those on the perfect crystal, and the semilocal search for the defect's structures."]}}